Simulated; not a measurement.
{"formula": "Mn2Co2Ni2InGa", "space_group": "P-4m2", "property": "electric field gradients and quadrupole couplings", "method": {"name": "r²SCAN", "program": "our DFT code", "known_error": "In our tests on 74 crystals, none a known magnet or with a U, 83 quadrupole couplings lay typically 10% from the measured ones, but small ones can be far off, and in four salts with nearly degenerate d orbitals Fe's Mössbauer splittings were mostly 1.6 to 3 times too large."}, "notes": ["The gradients are for atoms at rest. Vzz is the tensor's principal value of largest size. A coupling is the size of eQVzz/h, for the isotope's tabulated quadrupole moment Q (Stone, IAEA, INDC(NDS)-0833, 2021). A site's number counts its element's sites in the structure's order.", "Spin–orbit coupling is left out, which can move the gradients at and beside In. In our tests it moved some heavy elements' by next to nothing, and Bi's in Bi₂Se₃ by over half.", "The gradient at Ni is less sure than the known error says. In our repeats of gradients over 0.3 × 10²¹ V/m² that passed our other checks, our DFT code's and VASP's sizes differed by over a quarter at 17 of 48 sites of Ni and 12 of 44 of Ir, against 4% of all others.", "The gradients are those of the magnetic state, whose order, uneven filling of the orbitals or slight distortion can give a site a gradient or an asymmetry that the structure's symmetry forbids. Where it makes a site's atoms differ, the largest is given. An NQR line leaves out the hyperfine field of that order, which would split it.", "The remaining notes are on the crystal's structure and ground state.", "r²SCAN puts the magnetic metals Cr, Fe and Co too low in energy beside many of their compounds, so one that has been made can seem unstable, most of all where that element is among its competing phases.", "r²SCAN can give a metal moments that are too large, or that the real one lacks, and can choose the wrong order."], "caution": "Some of these results are doubtful; see the notes after them.", "structure": {"cell": {"a": 4.138, "c": 5.929}, "sites": [["Mn", "1a", 0, 0, 0], ["Mn", "1c", 0.5, 0.5, 0.5], ["Co", "2g", 0, 0.5, 0.2655], ["Ni", "2g", 0, 0.5, 0.7345], ["In", "1b", 0.5, 0.5, 0], ["Ga", "1d", 0, 0, 0.5]], "relaxed_in": "r²SCAN", "starting_structure": "a calculated one from the Open Quantum Materials Database"}, "values": {"sites": {"Mn1": {"Vzz_1e21_V_per_m2": 0.19, "asymmetry": 0.0, "isotope": "55Mn", "quadrupole_coupling_size_MHz": 1.54, "highest_NQR_line_MHz": 0.462}, "Mn2": {"Vzz_1e21_V_per_m2": -0.09, "asymmetry": 0.0, "isotope": "55Mn", "quadrupole_coupling_size_MHz": 0.755, "highest_NQR_line_MHz": 0.226}, "Co": {"Vzz_1e21_V_per_m2": -0.86, "asymmetry": 0.39, "isotope": "59Co", "quadrupole_coupling_size_MHz": 8.75, "highest_NQR_line_MHz": 1.85}, "Ni": {"Vzz_1e21_V_per_m2": -0.38, "asymmetry": 0.36, "isotope": "61Ni", "quadrupole_coupling_size_MHz": 1.5, "highest_NQR_line_MHz": 0.764}, "In": {"Vzz_1e21_V_per_m2": -0.44, "asymmetry": 0.0, "isotope": "115In", "quadrupole_coupling_size_MHz": 8.23, "highest_NQR_line_MHz": 1.37}, "Ga": {"Vzz_1e21_V_per_m2": 0.5, "asymmetry": 0.0, "Vzz_axis": "along c", "isotope": "69Ga", "quadrupole_coupling_size_MHz": 2.06, "highest_NQR_line_MHz": 1.03}}}, "ground_state": {"method": "r²SCAN", "program": "our DFT code", "energy_above_hull_meV_per_atom": 41, "magnetic_order": "ferromagnetic"}, "notes_on_the_results": {"notes": ["At Ga, a coarser mesh of k-points changes the gradient by 5%.", "By Löwdin's projections, Ga's p orbital along the axis of Vzz holds 0.97 electrons, and the two across it 0.97 each on average. These counts move charge from anions to cations, so they compare only between sites with like neighbours, and to about 0.03 electron. In our tests an imbalance of under 0.2 electron followed the gradient poorly.", "At Mn1, Mn2, Co, Ni and In, a coarser mesh of k-points may change the gradient by up to a quarter, or by 0.04 × 10²¹ V/m² where it is small."]}, "run_times": {"this_property": ["Our DFT code, r²SCAN single point with electric field gradients, 2 runs (8 atoms, spin-polarised): 68 s (1,792 k-points) and 1.7 min (3,920 k-points) on 16 vCPUs.", "Our DFT code, r²SCAN single point (8 atoms, 864 k-points, spin-polarised): 2.1 min on 4 vCPUs (AMD EPYC).", "Together these used 54 vCPU-minutes."]}}